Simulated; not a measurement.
{"formula": "FeSb2O4", "space_group": "P4_2/mbc", "property": "the optical frequencies, with the atoms that move in each", "method": {"name": "lattice dynamics at Γ, starting from the crystal as relaxed in B3LYP", "program": "our DFT code", "as_run": ["Our DFT code calculated the vibrations at Γ by perturbation theory in B3LYP, for the relaxed crystal, in its magnetic order. The force constants come from a coarser k-mesh than usual, on which soft polar vibrations come out too soft."], "in_general": "The harmonic frequencies at the zone centre of the primitive cell are calculated in the ground state's own method and magnetic order, for a metal or an insulator. They leave out the longitudinal shift, anharmonicity and the rest of the zone, so they can't show that a crystal is stable. Against 15 or more crystals' measurements, r²SCAN's and HSE06's highest frequency was typically 2 or 3% off, more if soft. Our DFT code gives the force constants, or VASP the forces on displaced atoms, from which our own scripts take them. The scripts impose the crystal's symmetry and the acoustic sum rule, and find the modes."}, "notes": ["Our DFT code calculated the vibrations at Γ by perturbation theory in B3LYP, for the relaxed crystal, in its magnetic order. The force constants come from a coarser k-mesh than usual, on which soft polar vibrations come out too soft."], "caution": "Some of these results are doubtful; see the notes after them.", "structure": {"cell": {"a": 8.862, "c": 6.019}, "sites": [["Fe", "4d", 0, 0.5, 0.25], ["Sb", "8h", 0.1672, 0.18, 0], ["O", "8g", 0.1826, 0.6826, 0.25], ["O", "8h", 0.1317, 0.3965, 0]], "relaxed_in": "B3LYP", "starting_structure": "a measured one from the Crystallography Open Database"}, "values": {"lowest_optical_vibration_at_Γ_in_cm⁻¹": null, "highest_vibration_at_Γ_without_the_longitudinal_shift_in_cm⁻¹": null}, "notes_on_the_results": {"notes": ["This tool's values are printed only as calculated, and are too unsure to count as results. It has a soft vibration that may be polar, which may need a finer k-mesh than is used for a cell of this size.", "Optical vibrations at Γ in cm⁻¹, each with the element that has the largest share of its kinetic energy: 194i (×2, 96% O), 45 (80% Sb), 49 (×2, 39% Fe), 50 (×2, 87% Sb), 63 (86% Sb), 69 (81% Sb), 76 (×2, 80% Sb), 86 (82% Sb), 92 (48% O), 106 (86% Sb), 110 (48% O), 114 (82% Sb), 118 (×2, 62% Sb), 120 (91% Sb), 128 (×2, 60% Fe), 134 (×2, 65% Sb), 138 (67% O), 150 (68% Sb), 164 (81% Sb), 167 (×2, 80% O), 171 (61% O), 177 (×2, 65% Fe), 179 (82% Sb), 184 (66% O), 194 (90% Sb), 210 (×2, 57% Fe), 211 (68% Fe), 214 (×2, 55% Fe), 226 (×2, 53% O), 253 (88% O), 278 (56% Fe), 293 (81% O), 294 (80% O), 294 (71% O), 306 (×2, 87% O), 329 (×2, 47% O), 331 (64% O), 341 (81% O), 362 (83% O), 371 (85% O), 388 (×2, 85% O), 418 (98% O), 439 (×2, 84% O), 440 (×2, 97% O), 442 (88% O), 456 (92% O), 488 (99% O), 492 (90% O), 527 (×2, 91% O), 538 (×2, 92% O), 542 (92% O), 542 (92% O), 585 (92% O), 608 (94% O), 620 (×2, 92% O), 669 (94% O), 682 (94% O), 685 (×2, 93% O), 707 (92% O), 723 (93% O). In a polar crystal these are the transverse frequencies.", "An imaginary frequency means that in B3LYP the crystal would distort along that vibration. Moving the atoms along the vibration at 194i cm⁻¹ would lower the space group to C2/c or P2_1/c, or further, depending on how its components are combined.", "By site, the lowest vibration's kinetic energy is 85% O2 and 10% O1.", "With an imaginary vibration, no element's frequency in step with its copies is given, nor the root mean square of all."]}, "run_times": {"this_calculation": ["Our DFT code, B3LYP DFPT Γ-point phonons with their ground state (28 atoms, 8 k-points, spin-polarised): 3.7 h on 32 vCPUs (Intel Xeon)."]}}